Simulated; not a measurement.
{"formula": "RbCd(CO3)F", "space_group": "P-6c2", "property": "second-order optical susceptibility", "method": {"name": "r²SCAN perturbation theory to third order, for the electrons at low frequency with the ions held", "program": "The DFT code, with our own scripts for the figures over directions", "known_error": "In our tests on 17 crystals with gaps over 1.5 eV in r²SCAN, a main entry was typically 15% from the one measured with infrared light and at worst 3 times it, in NaNO₂, and small entries were far rougher."}, "notes": ["The response has local fields but no excitons, and keeps r²SCAN's own gap, which is about 3.8 eV on its k-mesh, though a mesh can miss the band edges.", "d is half of χ⁽²⁾, in Voigt's notation with x along a and z along c. Symmetry, and Kleinman's at low frequency, gives the entries that aren't listed, and all change sign in the inverted crystal.", "A powder's d is Kurtz and Perry's root mean square over orientations, which ignores phase matching. The largest d is a size, without its sign.", "Miller's ratio is the powder's d over the cube of the mean linear susceptibility.", "A direction in square brackets is a lattice vector's.", "The remaining notes are on the crystal's structure and ground state.", "The gap in r²SCAN is typically 20 to 30% too narrow, by our tests."], "structure": {"cell": {"a": 5.215, "c": 9.093}, "sites": [["Rb", "2a", 0, 0, 0], ["Cd", "2d", "1/3", "2/3", 0.25], ["C", "2f", "2/3", "1/3", 0.25], ["O", "6k", 0.3952, 0.1231, 0.25], ["F", "2c", "1/3", "2/3", 0]], "relaxed_in": "r²SCAN", "starting_structure": "a measured one from the Crystallography Open Database"}, "values": {"powder_d_pm_per_V": 1.9, "largest_d_with_pump_and_harmonic_polarised_alike_pm_per_V": 2.75, "light_polarised_for_that_d": "along [1 −1 0]", "d_pm_per_V": {"d22": 2.75}, "refractive_indices_for_light_polarised": {"across c": 1.639, "along c": 1.516}, "miller_ratio_pm_per_V": 0.504}, "ground_state": {"method": "r²SCAN", "program": "dft", "energy_above_hull_meV_per_atom": 0, "magnetic_order": "none"}, "run_times": {"this_property": ["r²SCAN DFPT Raman tensors and χ⁽²⁾ with their ground state (14 atoms, 18 k-points, 75-point k-mesh for the density and further k-points of its own for the field's response): 30 s on 16 vCPUs (AMD EPYC)."]}}